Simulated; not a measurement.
{"formula": "ZnAlVO4", "space_group": "Imma", "property": "magnetic ground state among collinear orders", "method": {"name": "r²SCAN+U (U = 1 eV on V)", "program": "dft", "known_error": "On oxides and halides with a U in our tests, it told rightly whether a magnet has a net moment or is an antiferromagnet in 158 of 184, missed measured ordered moments by 0.3 μB on average, and gave an order to 10 of 11 that really have none. Its competing phases and elements may have used one too. Put on one zero, their energies agreed within 0.13 meV per atom in nine of ten, but about one magnetic run in fifty ended in another state."}, "notes": ["The moments are spins alone, and a site's is that within a sphere whose radius is about 0.4 of its atom's shortest bond.", "In our tests on oxides, the gap in r²SCAN with a U missed measured ones by 0.5 eV on average, and was about as often too wide as too narrow."], "caution": "Some of these results are doubtful; see the notes after them.", "structure": {"cell": {"a": 5.744, "b": 5.838, "c": 8.394}, "sites": [["Zn", "4e", 0, 0.25, 0.6273], ["Al", "4c", 0.25, 0.25, 0.25], ["V", "4a", 0, 0, 0], ["O", "8h", 0, 0.0316, 0.2436], ["O", "8i", 0.2341, 0.25, 0.0213]], "relaxed_in": "r²SCAN+U (U = 1 eV on V)", "starting_structure": "a calculated one from the Alexandria database"}, "values": {"magnetic_order": "antiferromagnetic", "kind_of_order_is_decided_in_this_method": true, "net_moment_μB_per_formula_unit": 0.0, "site_moments_μB": {"V": [1.53, -1.53]}, "list_of_orders": [{"order": "the ground state's order (spins opposed in none of the V–V pairs at 2.92 Å and all at 5.09 Å)", "energy_meV_per_magnetic_atom": -2.7}, {"order": "spins opposed in none of the V–V pairs at 2.92 Å and half at 5.09 Å", "energy_meV_per_magnetic_atom": -0.4}, {"order": "parallel spins", "energy_meV_per_magnetic_atom": 0}, {"order": "spins opposed in all of the V–V pairs at 2.92 Å and none at 5.09 Å", "energy_meV_per_magnetic_atom": 4.5}]}, "ground_state": {"method": "r²SCAN+U", "program": "dft", "energy_above_hull_meV_per_atom": 20}, "notes_on_the_results": {"notes": ["By their coarse meshes of k-points, the list's energies can be several meV off.", "Spins are parallel out to 2.92 Å, and opposed in all of the V–V pairs at 5.09 Å and in none at 5.74 Å. The spins form alternating (001) layers, 4.2 Å apart.", "This is the lowest state found from nine collinear starts. The list's distances and energies, per V, are from rougher runs with fewer k-points, on the structure relaxed from parallel spins. With the two compared states relaxed and with the full k-points, this state lies 2.6 meV per V below parallel spins. The list leaves out further states, from +5.1 up.", "The electrons with a U may settle in several states, and this is the lowest that a search found in this cell. The orbitals with a U have less symmetry than the starting structure, and the atoms were free to follow."]}}